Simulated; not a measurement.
{"formula": "TiAl3", "space_group": "I4/mmm", "property": "dilute substitutional solute", "of": {"solute": "Sn"}, "method": {"name": "r²SCAN supercell, relaxed in a fixed cell and corrected for its strain", "program": "dft", "known_error": "In pure non-magnetic metals, plain r²SCAN missed 22 measured heats of solution by 0.13 eV on average and up to 0.5, 32 changes of volume by 0.6 Å³ and up to 3.8, with transition metals' the worst, and 18 bindings with a vacancy by 0.07 eV and up to 0.2, and all three heats at saturation were 0.3 to 0.7 eV too high; no compound was checked."}, "notes": ["One atom of Sn took the place of one of Al or Ti in a supercell of 64 atoms that repeats every 10.8 Å, and the atoms were relaxed in the fixed cell. Each of three unlike sites was calculated.", "No site between the atoms was calculated. Each relaxation kept its starting symmetry, so a lower form with less would have been missed. Zero-point motion and the entropy of vibrations are left out.", "An element's sites are numbered in the order in which the structure lists them."], "caution": "The crystal's structure or ground state is in some doubt; see the notes after the results.", "structure": {"cell": {"a": 3.824, "c": 8.562}, "sites": [["Ti", "2a", 0, 0, 0], ["Al", "2b", 0, 0, 0.5], ["Al", "4d", 0, 0.5, 0.25]], "relaxed_in": "r²SCAN", "starting_structure": "a calculated one from the Materials Project"}, "values": {"replaces": "Al", "site": ["Al", "4d", 0, 0.5, 0.25], "heat_of_solution_from_its_element_eV": 0.19, "chemical_potential_of_the_replaced_atom_for_that_heat_from_its_element_eV": -0.31, "heat_of_solution_at_saturation_eV": 0.19, "change_of_volume_Å3_per_solute_atom": 6.5, "strongest_binding_with_a_neighbouring_vacancy_that_is_not_rare_at_that_chemical_potential_eV": 0.08, "that_vacancy_is_of": "Ti"}, "ground_state": {"method": "r²SCAN", "program": "dft", "energy_above_hull_meV_per_atom": 9, "magnetic_order": "none"}, "notes_on_the_results": {"notes": ["Its heat of solution on Al2 is 0.19 eV, counted from grey Sn (space group Fd-3m). That is for the growth of the host that favours the solute most, with a chemical potential, counted from the element at 0 K, of −0.31 eV for Al, in equilibrium with solid TiAl₂ from the Materials Project. It would be 0.39 eV on Al1 and 1.82 eV on Ti, in the growth that favours each. So those differences aren't site preferences. In a growth in which the host is poorest in Al, the Sn prefers the site of Al2 to that of Ti by 2.57 eV. In a growth in which the host is poorest in Ti, the Sn prefers the site of Al2 to that of Ti by 1.33 eV. None of the compounds of Sn that were calculated would form first in that growth, so the heat at saturation is the same. The higher that is, the less dissolves. r²SCAN puts grey tin about 0.1 eV too low beside the metal, which raises a heat that is counted from it.", "Relaxing moves the nearest atoms: 8 Al by 0.08 Å outwards on average; 4 Ti by 0.01 Å outwards on average. By the cell's stress and the host's bulk modulus, each atom of Sn would swell the crystal by 6.5 Å³, or 42% of a mean atom's volume. No moment was put on the solute.", "Its binding energy with a vacancy of Ti at 2.87 Å is 0.08 eV, so they attract. There the Sn, which is on Al2, moves 0.04 Å towards the empty site. With other neighbours it is 0.32 eV for Al2 at 2.70 Å and 0.28 eV for Al1 at 2.87 Å. Each is counted from the solute and the vacancy in cells of their own, with every cell corrected for its strain. A lone vacancy takes 1.84 eV on Ti, 2.25 eV on Al1 and 2.51 eV on Al2, in the growth for which the heat of solution is given. A kind that takes over 0.3 eV more than the cheapest is rare, and its binding doesn't count.", "The remaining notes are on the crystal's structure and ground state.", "The crystal lies 9 meV per atom above another structure of this formula, in space group I4/mmm too but with its atoms arranged differently."]}, "run_times": {"this_property": ["Choice of a supercell: 3 s on 16 vCPUs (AMD EPYC).", "r²SCAN single point, 8 runs: from 6 s (4 atoms, 2,304 k-points) to 3.2 min (63 atoms, 144 k-points) on 4 vCPUs, summing to 9.9 min.", "r²SCAN single point, 13 runs: from 23 s (64 atoms, 16 k-points, spin-polarised) to 5.8 min (63 atoms, 144 k-points, spin-polarised) on 16 vCPUs, summing to 18 min.", "r²SCAN relaxation in a fixed cell, 17 runs (16 k-points): from 14 s (64 atoms, 4 steps) to 61 s (63 atoms, spin-polarised, 2 steps) on 16 vCPUs, summing to 7.2 min.", "r²SCAN relaxation in a fixed cell, 3 runs (16 k-points): from 59 s (64 atoms, 4 steps) to 1.7 min (63 atoms, spin-polarised, 2 steps) on 4 vCPUs (Intel Xeon), summing to 3.8 min.", "Together these used 7.8 vCPU-hours.", "Its runs, timed or not, include those on the perfect crystal, but not any shared ones behind its elements' energies and its competing phases."]}}